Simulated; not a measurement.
{"formula": "C12H16O3", "space_group": "P-1", "property": "band gap", "method": {"name": "HSE06, without phonons or spin–orbit coupling, but for the values that name the coupling", "program": "dft", "known_error": ""}, "notes": ["HSE06's band edges were sought on its k-mesh, at points where the ground state's bands lie at or near their edges, and where its own levels pointed to a narrower gap. So a place that symmetry doesn't fix is usually taken from those bands, and is only rough.", "Coordinates of k are in the reciprocal axes of the conventional cell."], "values": {"band_gap_eV": 3.77, "gap_type": "indirect, but nearly direct", "valence_top_at": "near k = (0.13, −0.01, 0.5)", "conduction_bottom_at": "near k = (0.43, −0.16, 0.29)", "least_direct_gap_eV": 3.79, "least_direct_gap_at": "zone-boundary point k = (0.5, 0, 0.5)", "band_gap_with_spin_orbit_eV": 3.77}, "structure": {"cell": {"a": 7.087, "b": 7.929, "c": 10.304, "alpha": 74.86, "beta": 69.11, "gamma": 88.66}, "sites": [["C", "2i", -0.0008, 0.27, 0.4914], ["C", "2i", 0.1404, 0.7402, 0.0925], ["C", "2i", 0.1655, 0.6943, 0.5729], ["C", "2i", 0.2007, 0.846, 0.6289], ["C", "2i", 0.2091, 0.885, 0.1184], ["C", "2i", 0.2347, 0.5828, 0.1146], ["C", "2i", 0.3558, 0.8177, 0.7017], ["C", "2i", 0.3702, 0.8762, 0.168], ["C", "2i", 0.3993, 0.9813, 0.7402], ["C", "2i", 0.3952, 0.5736, 0.1632], ["C", "2i", 0.4357, 0.0319, 0.1977], ["C", "2i", 0.4629, 0.7189, 0.1897], ["H", "2i", 0.0338, 0.8581, 0.4297], ["H", "2i", 0.0127, 0.3669, 0.5463], ["H", "2i", 0.0431, 0.3553, 0.9752], ["H", "2i", 0.0561, 0.8721, 0.7043], ["H", "2i", 0.1247, 0.5727, 0.6606], ["H", "2i", 0.1461, 0.2686, 0.4073], ["H", "2i", 0.1373, 1.0064, 0.0992], ["H", "2i", 0.2328, 0.3401, 0.1127], ["H", "2i", 0.2487, 0.965, 0.5384], ["H", "2i", 0.3071, 0.6739, 0.4911], ["H", "2i", 0.2617, 0.0162, 0.8169], ["H", "2i", 0.3004, 0.7079, 0.7993], ["H", "2i", 0.4103, 0.2909, 0.7744], ["H", "2i", 0.4425, 0.0937, 0.6441], ["H", "2i", 0.4647, 0.4509, 0.1795], ["H", "2i", 0.497, 0.7802, 0.6308], ["O", "2i", 0.0177, 0.2477, 0.9536], ["O", "2i", 0.1624, 0.4452, 0.0865], ["O", "2i", 0.3555, 0.171, 0.1762]], "relaxed_in": "r²SCAN+rVV10", "starting_structure": "a measured one from the Crystallography Open Database"}, "ground_state": {"method": "r²SCAN+rVV10", "program": "dft", "energy_above_hull_meV_per_atom": 131, "band_gap_eV": 2.96, "magnetic_order": "none"}, "notes_on_the_results": {"notes": ["Spin–orbit coupling doesn't change the gap in r²SCAN on this structure, and so is taken not to change HSE06's.", "The remaining notes are on the crystal's structure and ground state.", "Its volume ends 9% smaller than in the measured structure from which it began. The calculation leaves out thermal and zero-point expansion."]}, "run_times": {"this_property": ["HSE06 single point with band energies (62 atoms, 24 k-points, bands at 6 k-points): 25 s on 32 vCPUs (AMD EPYC).", "r²SCAN single point, 2 runs (62 atoms): 8 s (24 k-points) and 16 s (84 k-points) on 16 vCPUs (AMD EPYC).", "r²SCAN single point with band energies, 2 runs (62 atoms, 24 k-points): 14 s (bands at 52 k-points) and 24 s (bands at 108 k-points) on 16 vCPUs (AMD EPYC).", "r²SCAN+SOC single point with band energies (62 atoms, 24 k-points, with a search for the band edges over many further k-points): 25 s on 16 vCPUs (AMD EPYC).", "Together these used 37 vCPU-minutes.", "Of these, the runs added for a study of the band edges with spin–orbit coupling (methods run: r²SCAN, r²SCAN+SOC) used 23 vCPU-minutes.", "A calculation may also rest on runs that weren't added for it."]}}